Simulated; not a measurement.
{"formula": "Cu3(PO4)2·H2O", "space_group": "C2/c", "property": "Bader charges", "method": {"name": "r²SCAN+U (U = 3 eV on Cu), with Bader's analysis of the density", "program": "our DFT code", "known_error": "In our tests on over 100 crystals, our DFT code's and VASP's mean charges of an element differed by 0.01 e in the median, and by about 0.3 e at most, in perchlorates, where our DFT code's match a calculation with all the electrons."}, "notes": ["Sites are numbered by element in the order of the structure's list, and are given only where an element's atoms differ by 0.05 e or more.", "A Bader charge is not an oxidation state: in a salt it's usually smaller, and in an alloy it also counts how the atoms share the space.", "Our own script averages the atoms' charges, and gives any maximum of the density on a bond between two like atoms of a non-metal or metalloid to those atoms.", "The remaining notes are on the crystal's structure and ground state.", "In our tests on ten oxides and oxychlorides of divalent Cu, the gap in r²SCAN with a U missed measured ones by 0.4 eV on average, and was from 1.0 too narrow to 0.4 too wide.", "r²SCAN+U can choose the wrong magnetic order, or give one to a crystal that really has none."], "caution": "The crystal's structure or ground state is in some doubt; see the notes after the results.", "structure": {"cell": {"a": 17.84, "b": 6.198, "c": 12.113, "beta": 103.81}, "sites": [["Cu", "8f", 0.0885, 0.1864, 0.3586], ["Cu", "8f", 0.1133, 0.4136, 0.6775], ["Cu", "8f", 0.2663, 0.4046, 0.1005], ["H", "8f", 0.0309, -0.0087, 0.1369], ["H", "8f", 0.0481, 0.2307, 0.0965], ["P", "8f", 0.0674, 0.322, 0.9032], ["P", "8f", 0.2486, 0.106, 0.6451], ["O", "8f", 0.0187, 0.2624, 0.6235], ["O", "8f", 0.0229, 0.1488, 0.1489], ["O", "8f", 0.0815, 0.4917, 0.3236], ["O", "8f", 0.0964, 0.3827, 0.0273], ["O", "8f", 0.1102, 0.1211, 0.8718], ["O", "8f", 0.1648, 0.1649, 0.626], ["O", "8f", 0.2028, 0.2063, 0.3894], ["O", "8f", 0.2139, 0.4426, 0.2276], ["O", "8f", 0.2425, 0.4048, 0.9257]], "relaxed_in": "r²SCAN+U (U = 3 eV on Cu)", "starting_structure": "a measured one from the Crystallography Open Database"}, "values": {"mean_charges_e": {"Cu": 1.33, "H": 0.65, "P": 3.88, "O": -1.45}, "charges_of_unlike_sites_e": {"O1": -1.49, "O2": -1.26, "O3": -1.45, "O4": -1.53, "O5": -1.47, "O6": -1.5, "O7": -1.44, "O8": -1.46, "O9": -1.47}, "mean_basin_volumes_Å3": {"Cu": 10.1, "H": 1.4, "P": 2.7, "O": 13.8}}, "ground_state": {"method": "r²SCAN+U", "program": "our DFT code", "energy_above_hull_meV_per_atom": 0, "magnetic_order": "antiferromagnetic"}, "notes_on_the_results": {"notes": ["The remaining notes are on the crystal's structure and ground state.", "In rougher runs, whose k-points may differ, another magnetic order lies only 2.9 meV per Cu above the one that is given, and has a gap in r²SCAN+U that is about 0.3 eV narrower."]}, "run_times": {"this_property": ["Our DFT code, r²SCAN+U single point with Bader charges (128 atoms, 36 k-points, spin-polarised): 7.2 min on 32 vCPUs (AMD EPYC)."]}}